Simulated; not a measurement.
{"formula": "Ti5Co2", "space_group": "C2/c", "property": "plasma frequency and Fermi velocity", "method": {"name": "r²SCAN", "program": "The DFT code and BoltzTraP2 26.3.1", "known_error": "In our tests on 28 metals, its plasma frequencies missed the measured ones by 13% in the median and were mostly too high, most of all in the magnets Fe and FeSn, at 1.7 and 2.6 times the measured."}, "notes": ["BoltzTraP2 interpolated the bands from 2031 irreducible k-points. The sums over the Fermi surface are at 300 K, without spin–orbit coupling. The plasma frequency is Drude's, unscreened. All electrons are taken to have one mean free path λ, which isn't calculated. Correlations that make electrons heavier are left out.", "The remaining notes are on the crystal's structure and ground state.", "r²SCAN puts the magnetic metals Cr, Fe and Co too low in energy beside many of their compounds, so one that has been made can seem unstable, most of all where that element is among its competing phases."], "structure": {"cell": {"a": 13.648, "b": 5.577, "c": 5.618, "beta": 92.93}, "sites": [["Ti", "4e", 0, 0.0338, 0.25], ["Ti", "8f", 0.0916, 0.3703, 0.9574], ["Ti", "8f", 0.2242, 0.0522, 0.2804], ["Co", "8f", 0.1131, 0.2272, 0.5329]], "relaxed_in": "r²SCAN", "starting_structure": "a calculated one from the Alexandria database"}, "values": {"plasma_frequency_eV": 1.55, "rms_fermi_velocity_1e5_m_per_s": 1.74, "resistivity_times_mean_free_path_1e-16_ohm_m2": 37.8, "lowest_plasma_frequency_eV": 1.17, "highest_plasma_frequency_eV": 1.84, "resistivity_times_mean_free_path_along_best_axis_1e-16_ohm_m2": 26.9, "resistivity_times_mean_free_path_along_worst_axis_1e-16_ohm_m2": 60.6}, "ground_state": {"method": "r²SCAN", "program": "dft", "energy_above_hull_meV_per_atom": 108, "magnetic_order": "none"}, "notes_on_the_results": {"notes": ["The plasma frequency is 1.84 eV at 8° from the normal to the ab plane, 1.55 at 8° from a and 1.17 along b, with a root mean square of 1.55. On their own k-mesh, these sums have 0.46 states per eV and atom at the Fermi level.", "The resistivity times λ is 26.9 × 10⁻¹⁶ Ω m² at 9° from the normal to the ab plane, 39.1 at 9° from a and 60.6 along b, with a harmonic mean of 37.8."]}, "run_times": {"this_property": ["r²SCAN single point with band energies, 9 runs (14 atoms, 200 k-points): from 19 s (bands at 112 k-points) to 59 s (bands at 320 k-points) on 16 vCPUs (Intel Xeon), summing to 6.3 min.", "BoltzTraP2, band interpolation and Boltzmann transport, 4 runs (14 atoms, 11 bands): from 3 s (112 irreducible k-points) to 19 s (2,031 irreducible k-points) on 4 vCPUs, summing to 31 s.", "Together these used 1.7 vCPU-hours."]}}